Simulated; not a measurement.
{"formula": "YScIn2", "space_group": "Cmmm", "property": "relaxed structure and formation energy", "method": {"name": "r²SCAN", "program": "dft", "known_error": "On alloys and other crystals with few anions or none in our tests, it missed measured formation enthalpies by 0.05 eV per atom and volumes by 1.5% on average. Its competing phases and elements may have used any of our builds. Put on one zero, their energies agreed within 0.13 meV per atom in nine of ten, but about one magnetic run in fifty ended in another state."}, "notes": ["A learned potential took the relaxation's first steps, and DFT finished it. No distortion of lower symmetry was looked for, except any that an order of spins or orbitals brings, so the crystal may be unstable against one.", "The hull is built from a list of measured and predicted phases of these elements, in the same method. Most of those were relaxed by a learned potential and then loosely by DFT, which in a few left the potential's cell as it was.", "In our tests the cohesive energies of 22 transition metals missed by 0.4 eV per atom on average, and a compound carries its elements' errors in proportion.", "The states at the Fermi level are averaged over about 0.1 eV.", "The formation energy is relative to hcp Y (ferromagnetic in r²SCAN, unlike the real metal; the moments lower that metal by about 40 meV per Y atom), hcp Sc (ferromagnetic in r²SCAN, unlike the real metal; the moments lower that metal by about 40 meV per Sc atom) and tetragonal In.", "r²SCAN can give a metal moments that are too large, or that the real one lacks, and can choose the wrong order."], "values": {"formation_energy_eV_per_atom": -0.554, "energy_above_hull_meV_per_atom": 34, "cohesive_energy_eV_per_atom": 3.79, "band_gap_eV": 0.0, "states_at_fermi_level_per_eV_per_atom": 0.54, "unenhanced_sommerfeld_coefficient_mJ_per_K2_per_mol_of_atoms": 1.27, "density_g_per_cm3": 6.18, "volume_Å3_per_atom": 24.42, "magnetic_order": "antiferromagnetic", "kind_of_order_is_decided_in_this_method": true, "net_moment_μB_per_formula_unit": 0.0, "dimensions_of_bonding": 3, "is_polar": false, "nearest_neighbours_Å": {"Sc–In": 3.22, "Y–In": 3.22}, "neighbours": {"Y": "8 In at 3.22 Å, 2 Sc at 3.30 Å and 2 Y at 3.36 Å [cuboctahedron]", "Sc": "8 In at 3.22 Å, 2 Y at 3.30 Å and 2 Sc at 3.36 Å [cuboctahedron]", "In": "4 Y at 3.22 Å, 4 Sc at 3.22 Å and 4 In (2 at 3.30 and 2 at 3.36 Å) [cuboctahedron]"}, "lowest_mixture_of_other_formulas": [{"formula": "ScIn", "space_group": "P4/mmm", "share_of_atoms": 0.5, "formation_energy_eV_per_atom": -0.556, "structure_is_from": "the Materials Project"}, {"formula": "YIn", "space_group": "Cmcm", "share_of_atoms": 0.5, "formation_energy_eV_per_atom": -0.621, "structure_is_by_analogy": true}], "energy_above_that_mixture_meV_per_atom": 34}, "structure": {"cell": {"a": 6.598, "b": 8.808, "c": 3.362}, "sites": [["Y", "2a", 0, 0, 0], ["Sc", "2b", 0.5, 0, 0], ["In", "4f", 0.25, 0.25, 0.5]], "relaxed_in": "r²SCAN", "before_relaxation": {"source": "a calculated one from the Alexandria database", "space_group": "Cmmm", "cell": {"a": 6.598, "b": 8.783, "c": 3.394}, "sites": [["Y", "2a", 0, 0, 0], ["Sc", "2b", 0.5, 0, 0], ["In", "4f", 0.25, 0.25, 0.5]]}}, "notes_on_the_results": {"notes": ["Another structure of this formula, one from Alexandria in space group Pmmm, lies 19 meV per atom below the crystal. That structure has a formation energy of −0.573 eV per atom and 24.3 Å³ per atom, and is listed with 4 atoms in its primitive cell. On its own mesh of k-points, that structure's gap is zero in r²SCAN.", "The YIn in the mixture lies 17 meV per atom below a measured form, which is in space group Pm-3m (COD 1539397)."]}, "run_times": {"relaxation_and_ground_state": ["The learned potential PET-MAD, first guess at the structure, which DFT may not use (4 atoms): 13 s on 4 vCPUs (Intel Xeon).", "r²SCAN single point, 11 runs: from 8 s (4 atoms, 432 k-points, light settings) to 51 s (8 atoms, 216 k-points, spin-polarised, light settings) on 4 vCPUs (Intel Xeon), summing to 4.7 min.", "r²SCAN single point, 4 runs (spin-polarised): from 7 s (8 atoms, 216 k-points, light settings) to 33 s (8 atoms, 1,100 k-points) on 16 vCPUs, summing to 76 s.", "r²SCAN relaxation, 6 runs (spin-polarised): from 15 s (4 atoms, 384 k-points, 7 steps) to 73 s (8 atoms, 432 k-points, 6 steps) on 16 vCPUs (Intel Xeon), summing to 4.5 min.", "r²SCAN single point with band energies (8 atoms, 1,100 k-points, bands at 212 k-points, spin-polarised): 36 s on 16 vCPUs (Intel Xeon).", "Together these used 2.0 vCPU-hours."]}}